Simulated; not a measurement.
{"formula": "AcCuSbH", "space_group": "P3m1", "property": "effective masses", "method": {"name": "r²SCAN without spin–orbit coupling or phonons, as the bare bands' conductivity masses, averaged over each edge's carriers at 300 K", "program": "The DFT code and BoltzTraP2 26.3.1", "known_error": "In our tests against HSE06 with spin–orbit coupling, r²SCAN's mean masses were 8% off for the electrons of 12 semiconductors and 13% off for the holes of nine, which were mostly too light."}, "notes": ["A carrier's mass is the harmonic mean over directions.", "The distance to the next band is the least at one k-point, among the states within 0.1 eV of the edge.", "Spin–orbit coupling on its heavy atoms can change the masses markedly.", "Spin–orbit coupling splits a degenerate valence top, and can make the holes' density-of-states mass lighter.", "The remaining notes are on the crystal's structure and ground state.", "With spin–orbit coupling a gap in r²SCAN is usually too narrow, so it needn't be nearer the real one than the gap without."], "caution": "The crystal's structure or ground state is in some doubt; see the notes after the results.", "values": {"electron_mass_mₑ": 0.21, "electron_masses_by_direction_mₑ": {"in the ab plane": 0.16, "along c": 0.6}, "electron_density_of_states_mass_mₑ": 0.24, "effective_density_of_conduction_states_at_300_K_per_cm3": 3e+18, "conduction_bottom_at": "Γ", "distance_to_the_next_conduction_band_eV": 2.12, "hole_mass_mₑ": 0.21, "hole_masses_by_direction_mₑ": {"in the ab plane": 0.16, "along c": 0.65}, "hole_density_of_states_mass_mₑ": 0.4, "effective_density_of_valence_states_at_300_K_per_cm3": 6.4e+18, "valence_top_at": "A", "distance_to_the_next_valence_band_eV": 0.0}, "structure": {"cell": {"a": 4.474, "c": 4.742}, "sites": [["Ac", "1a", 0, 0, 0], ["Cu", "1b", "1/3", "2/3", 0.4158], ["Sb", "1c", "2/3", "1/3", 0.5229], ["H", "1b", "1/3", "2/3", 0.0643]], "relaxed_in": "r²SCAN", "starting_structure": "a calculated one from the Alexandria database"}, "ground_state": {"method": "r²SCAN", "program": "dft", "energy_above_hull_meV_per_atom": 0, "magnetic_order": "none"}, "notes_on_the_results": {"notes": ["Two bands meet at the valence top, to within 5 meV.", "The remaining notes are on the crystal's structure and ground state.", "Without spin–orbit coupling, a narrow gap in r²SCAN of a compound of Sb, Te, Hg or Tl can be too wide as well as too narrow."]}, "run_times": {"this_property": ["r²SCAN single point with band energies, 5 runs (4 atoms, 336 k-points): from 15 s (bands at 88 k-points) to 30 s (bands at 320 k-points) on 4 vCPUs, summing to 1.8 min.", "BoltzTraP2, band interpolation and Boltzmann transport (4 atoms, 3 bands, 413 irreducible k-points): 8 s on 4 vCPUs (Intel Xeon).", "Together these used 7.9 vCPU-minutes."]}}